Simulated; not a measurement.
{"formula": "SrAu3Ga", "space_group": "P6_3/mmc", "property": "electric field gradients and quadrupole couplings", "method": {"name": "r²SCAN", "program": "dft", "known_error": "These runs use's own PAW data, which differ from the ground state's."}, "notes": ["The gradients are for atoms at rest. Vzz is the tensor's principal value of largest size. A coupling is the size of eQVzz/h, for the isotope's tabulated quadrupole moment Q (Stone, IAEA, INDC(NDS)-0833, 2021).", "Spin–orbit coupling is left out, which can move the gradients at and beside Au. In our tests it moved some heavy elements' by next to nothing, and Bi's in Bi₂Se₃ by over half."], "caution": "Some of these results are doubtful; see the notes after them.", "structure": {"cell": {"a": 6.611, "c": 5.815}, "sites": [["Sr", "2c", "1/3", "2/3", 0.25], ["Au", "6h", 0.8078, 0.6156, 0.25], ["Ga", "2a", 0, 0, 0]], "relaxed_in": "r²SCAN", "starting_structure": "a calculated one from the Alexandria database"}, "values": {"sites": {"Sr": {"Vzz_1e21_V_per_m2": -2.99, "asymmetry": 0.0, "isotope": "87Sr", "quadrupole_coupling_size_MHz": 22.1, "highest_NQR_line_MHz": 3.68}, "Au": {"Vzz_1e21_V_per_m2": -26.4, "asymmetry": 0.24, "Vzz_axis": "at right angles to c", "isotope": "197Au", "quadrupole_coupling_size_MHz": 349, "highest_NQR_line_MHz": 176}, "Ga": {"Vzz_1e21_V_per_m2": 2.81, "asymmetry": 0.0, "isotope": "69Ga", "quadrupole_coupling_size_MHz": 11.6, "highest_NQR_line_MHz": 5.82}}}, "ground_state": {"method": "r²SCAN", "program": "dft", "energy_above_hull_meV_per_atom": 33, "magnetic_order": "none"}, "notes_on_the_results": {"notes": ["By Löwdin's projections in the DFT code, Au's d orbitals hold 9.68 electrons, and dxy + dx²−y² − (dxz + dyz)/2 − dz² is +0.07, with z along the axis of Vzz. These counts move charge from anions to cations, so they compare only between sites with like neighbours, and to about 0.03 electron. A positive imbalance makes Vzz more positive, but uneven p orbitals, which aren't counted, often outweigh it.", "The gradient at Au is less sure than the known error says. Those of linear gold(I) were 11 to 38% too small, and those of square-planar gold(III) up to 1.9 mm/s off, most of all where the measured one is near zero.", "At Sr and Ga, a coarser mesh of k-points may change the gradient by up to a quarter, or by 0.04 × 10²¹ V/m² where it is small.", "The remaining notes are on the crystal's structure and ground state.", "Another structure of this formula, one from Alexandria in space group I4mm, lies 10 meV per atom below the crystal."]}, "run_times": {"this_property": ["r²SCAN single point with electric field gradients (10 atoms, 2,058 k-points): 33 s on 4 vCPUs (AMD EPYC).", "r²SCAN single point with electric field gradients on a coarser k-mesh as a check (10 atoms, 1,100 k-points): 32 s on 4 vCPUs (Intel Xeon).", "r²SCAN single point (10 atoms, 576 k-points): 47 s on 4 vCPUs (Intel Xeon).", "Together these used 7.5 vCPU-minutes."]}}